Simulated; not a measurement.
{"formula": "Al2SbP", "space_group": "I-42d", "property": "phonon spectrum", "method": {"name": "harmonic phonons by finite displacements in r²SCAN+rVV10", "program": "The DFT code for the forces and phonopy 4.13 for the interpolation, with our own scripts for the force constants and sums", "known_error": "In our tests of r²SCAN on insulators without moments, the highest optical frequency at Γ, without any longitudinal shift, was typically 1.3% from the measured one (91 crystals) and the entropy at 298 K 1.2% (62), with nine in ten within about 6 and 4%, but one soft polar mode was 30% too low."}, "notes": ["The force constants are from frozen waves at 4 distinct wavevectors, on a superlattice that is at least 11 Å across.", "The LO–TO splitting is from Born charges and ε∞ found by perturbation theory with r²SCAN.", "The optical frequencies at Γ are without the shift of the longitudinal modes.", "The sums over the modes are given whether or not the crystal survives to each temperature, and leave out anharmonicity and thermal expansion.", "An instability between the calculated wavevectors could be missed, as could a weak one to a uniform strain.", "The Debye temperature is that of a Debye spectrum with the same mean frequency, and can lie far from the usual one, which rests on the sound waves.", "The dispersion's lines are in the reciprocal axes of the conventional cell, and run from Γ up to the wave that doubles the primitive cell. A point with * is interpolated, which is least sure for the lowest branches, and can make a real mode imaginary. At ζ = 0 the longitudinal modes have their shift for that direction.", "Wavevectors q are in the reciprocal axes of the conventional cell.", "The values leave out spin–orbit coupling.", "The remaining notes are on the crystal's structure and ground state.", "The gap in r²SCAN+rVV10 is typically 20 to 30% too narrow, by our tests."], "structure": {"cell": {"a": 5.814, "c": 11.541}, "sites": [["Al", "8d", 0.2879, 0.25, 0.125], ["Sb", "4a", 0, 0, 0], ["P", "4b", 0, 0, 0.5]], "relaxed_in": "r²SCAN+rVV10", "starting_structure": "a calculated one from the Alexandria database"}, "values": {"has_imaginary_modes": false, "highest_frequency_cm-1": 452, "optical_frequencies_at_gamma_cm-1": [89, 89, 117, 143, 148, 148, 230, 230, 266, 302, 302, 318, 324, 327, 376, 376, 378, 384, 417, 417, 423], "highest_longitudinal_frequency_at_gamma_cm-1": 452, "frequencies_at_zone_boundary_cm-1": {"q = (1/2, 1/2, 0)": [67, 67, 70, 70, 88, 88, 138, 138, 200, 200, 253, 253, 312, 312, 321, 321, 353, 353, 381, 381, 406, 406, 422, 422], "q = (1/2, 0, 1/2)": [72, 84, 89, 100, 102, 107, 144, 152, 169, 204, 226, 244, 307, 308, 309, 313, 345, 347, 381, 383, 412, 414, 417, 424], "q = (0, 0, 1)": [73, 73, 80, 80, 87, 87, 125, 125, 183, 183, 246, 246, 298, 298, 324, 324, 376, 376, 376, 376, 406, 406, 435, 435]}, "dispersion_cm-1": {"(ζ, 0, 0)": {"ζ = 0": [0, 0, 0, 89, 89, 117, 143, 148, 148, 230, 231, 266, 302, 304, 318, 324, 327, 376, 378, 383, 384, 417, 423, 445], "ζ = 1/4*": [46, 52, 70, 94, 97, 111, 132, 147, 156, 227, 229, 256, 300, 303, 315, 326, 333, 359, 378, 387, 388, 414, 421, 441], "ζ = 1/2*": [73, 79, 84, 98, 108, 111, 138, 153, 170, 216, 219, 238, 307, 307, 310, 314, 347, 347, 379, 395, 399, 410, 419, 428], "ζ = 3/4*": [75, 80, 85, 90, 93, 101, 132, 138, 186, 192, 232, 240, 300, 301, 321, 321, 359, 363, 378, 398, 404, 408, 424, 425], "ζ = 1": [73, 73, 80, 80, 87, 87, 125, 125, 183, 183, 246, 246, 298, 298, 324, 324, 376, 376, 376, 376, 406, 406, 435, 435]}, "(ζ, ζ, 0)": {"ζ = 0": [0, 0, 0, 89, 89, 117, 143, 148, 148, 230, 231, 266, 302, 304, 318, 324, 327, 376, 378, 383, 384, 417, 423, 445], "ζ = 1/8*": [28, 37, 56, 89, 97, 112, 134, 148, 154, 228, 232, 261, 301, 303, 317, 327, 329, 367, 379, 383, 387, 417, 420, 442], "ζ = 1/4*": [52, 69, 82, 92, 93, 106, 127, 150, 157, 222, 238, 254, 302, 307, 316, 328, 338, 352, 381, 383, 392, 417, 418, 434], "ζ = 3/8*": [67, 71, 80, 82, 86, 93, 128, 147, 177, 214, 248, 252, 308, 312, 318, 324, 347, 351, 382, 382, 397, 414, 420, 425], "ζ = 1/2": [67, 67, 70, 70, 88, 88, 138, 138, 200, 200, 253, 253, 312, 312, 321, 321, 353, 353, 381, 381, 406, 406, 422, 422]}, "(0, 0, ζ)": {"ζ = 0": [0, 0, 0, 89, 89, 117, 143, 148, 148, 230, 230, 266, 302, 302, 324, 325, 327, 376, 376, 378, 384, 417, 417, 452], "ζ = 1/4*": [24, 24, 39, 89, 89, 114, 139, 144, 144, 233, 233, 259, 301, 301, 317, 331, 340, 368, 375, 375, 397, 416, 416, 451], "ζ = 1/2*": [46, 46, 72, 88, 88, 105, 135, 135, 135, 239, 239, 241, 300, 300, 316, 334, 357, 366, 375, 375, 412, 412, 412, 448], "ζ = 3/4*": [64, 64, 84, 84, 84, 94, 128, 128, 151, 215, 244, 244, 299, 299, 319, 330, 370, 372, 376, 376, 408, 408, 425, 443], "ζ = 1": [73, 73, 80, 80, 87, 87, 125, 125, 183, 183, 246, 246, 298, 298, 324, 324, 376, 376, 376, 376, 406, 406, 435, 435]}}, "density_of_states": {"bin_width_cm-1": 25, "percent_of_modes": [0, 1, 7, 14, 4, 8, 2, 2, 4, 7, 1, 1, 15, 6, 4, 9, 13, 2, 0]}, "mean_frequency_cm-1": 251, "mean_frequency_by_element_cm-1": {"Al": 293, "Sb": 126, "P": 292}, "debye_temperature_of_the_mean_frequency_K": 482, "widest_gap_cm-1": 33, "branch_groups": [{"branches": 12, "range_cm-1": [0, 266], "kinetic_energy_percent": {"Sb": 45, "Al": 31, "P": 24}}, {"branches": 12, "range_cm-1": [299, 452], "kinetic_energy_percent": {"Al": 69, "P": 26}}], "zero_point_energy_meV_per_atom": 46.7, "vibrational_free_energy_meV_per_atom": {"50 K": 46, "100 K": 44, "200 K": 30, "298 K": 7, "600 K": -103, "1000 K": -306}, "vibrational_entropy_J_per_K_mol_atoms": {"50 K": 2.5, "100 K": 7.9, "200 K": 18.2, "298 K": 26.3, "600 K": 42.4, "1000 K": 54.8}, "isochoric_heat_capacity_J_per_K_mol_atoms": {"50 K": 5.0, "100 K": 10.9, "200 K": 18.6, "298 K": 21.6, "600 K": 24.0, "1000 K": 24.6}, "isochoric_specific_heat_at_298_K_J_per_g_K": 0.418, "mean_on_site_force_constant_N_per_m": {"Al": 154, "Sb": 161, "P": 182}, "rms_displacement_along_one_axis_at_298_K_Å": {"Al": 0.094, "Sb": 0.089, "P": 0.087}, "rms_displacement_along_one_axis_at_0_K_Å": {"Al": 0.053, "Sb": 0.038, "P": 0.049}, "rms_displacement_by_axis_at_298_K_Å": {"Al": {"c": 0.094, "perpendicular to c": 0.094}, "Sb": {"c": 0.091, "perpendicular to c": 0.088}, "P": {"c": 0.085, "perpendicular to c": 0.088}}}, "ground_state": {"method": "r²SCAN+rVV10", "program": "dft", "energy_above_hull_meV_per_atom": 36, "magnetic_order": "none"}, "notes_on_the_results": {"notes": ["The zone's boundary is listed only where a wave doubles the cell. The softest mode there has 76% of its kinetic energy on Sb and 19% on Al. Sb moves furthest."]}, "run_times": {"this_property": ["r²SCAN+rVV10 single point, 9 runs (8 atoms, 128 k-points): 11 to 18 s each on 4 vCPUs (AMD EPYC), summing to 2.4 min.", "r²SCAN+rVV10 single point, 22 runs (16 atoms, 64 k-points): 9 to 13 s each on 16 vCPUs (AMD EPYC), summing to 4.2 min.", "r²SCAN DFPT permittivity and Born charges with their ground state (8 atoms, 147 k-points, further k-points of its own for the field's response): 18 s on 16 vCPUs (AMD EPYC).", "phonopy, phonon spectrum and thermal properties from given force constants (8 atoms): 3 s on 4 vCPUs (AMD EPYC).", "phonopy, phonon density of states from given force constants (8 atoms): 2 s on 4 vCPUs (AMD EPYC).", "phonopy, phonon dispersion from given force constants (8 atoms): 2 s on 4 vCPUs (AMD EPYC).", "Together these used 81 vCPU-minutes."]}}